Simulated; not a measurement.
{"formula": "YB2", "space_group": "P6/mmm", "property": "thermal expansion", "method": {"name": "the quasi-harmonic approximation to first order (Grüneisen's relation), by finite displacements in r²SCAN", "program": "The DFT code for the forces and stresses, with our own scripts for the phonons and their sums", "known_error": "In our test of r²SCAN on 24 metals, mostly elements, the mean coefficient near 300 K was typically 10% from the measured one, and nine in ten were within 27%, while along an axis r²SCAN and PBEsol differed by up to 7 × 10⁻⁶/K in seven metals, and by 17 in a layered one."}, "notes": ["The phonons are frozen waves at 4 special wavevectors, in supercells of up to 12 atoms, with the crystal pulled and pushed by up to 0.8%.", "The modes and the stiffness are kept as at 0 K, so above 300 K a real crystal's coefficient usually rises further than these do.", "The full quasi-harmonic approximation, which lets the crystal soften as it swells and here, as a simplification, takes each frequency as a straight line in the strain, is no surer than the first order.", "In our test, a finer set of wavevectors typically moved the Grüneisen parameter of a group of modes by under 0.1, but by up to 0.4, and its mean frequency by up to 6%.", "The listed modes are at the volume of 0 K, and their Grüneisen parameters are for pressure from all sides. A single mode's is less sure than a group's, above all at a low frequency.", "In a metal the axes are much less sure than their mean.", "Left out are defects, melting and other changes of phase, and any anharmonicity beyond the modes' shift with strain.", "A mean coefficient is over the directions, and at one temperature unless a range is named. The bulk moduli are Reuss's bound. Those at 0 and 300 K are the static lattice's at those temperatures' volumes, so they have only the softening that comes from swelling. The modes are grouped by frequency, and their Grüneisen parameters are weighted by heat capacity. Those, the thermal pressures and any compliances are at the volume of 0 K with zero-point motion, and the mean coefficient is the thermal pressure over three times the modulus there.", "Wavevectors q are in the reciprocal axes of the conventional cell."], "structure": {"cell": {"a": 3.299, "c": 3.866}, "sites": [["Y", "1a", 0, 0, 0], ["B", "2d", "1/3", "2/3", 0.5]], "relaxed_in": "r²SCAN", "starting_structure": "a measured one from the Crystallography Open Database"}, "values": {"mean_linear_expansion_at_300_K_1e-6_per_K": 6.7, "expansion_by_axis_at_300_K_1e-6_per_K": {"a": 6.4, "b": 6.4, "c": 7.3}, "thermal_pressure_by_axis_at_300_K_MPa_per_K": {"a": 3.2, "b": 3.2, "c": 3.5}, "compliances_at_0_K_per_TPa": {"S11 + S12": 2.65, "S13": -0.57, "S33": 3.12}, "mean_linear_expansion_by_temperature_1e-6_per_K": {"100 K": 2.0, "200 K": 4.9, "300 K": 6.7, "400 K": 7.7, "500 K": 8.2, "700 K": 8.8, "1000 K": 9.1, "1300 K": 9.2}, "mean_linear_expansion_from_300_to_1000_K_1e-6_per_K": 8.5, "fully_quasi_harmonic_expansion_at_300_K_1e-6_per_K": 6.9, "mean_gruneisen_parameter_at_300_K": 1.32, "mean_frequency_by_third_of_the_modes_cm-1": {"lowest": 176, "middle": 446, "highest": 578}, "gruneisen_parameter_by_third_of_the_modes": {"lowest": 1.2, "middle": 1.6, "highest": 1.3}, "part_of_mean_expansion_by_third_of_the_modes_1e-6_per_K": {"lowest": 2.6, "middle": 2.5, "highest": 1.6}, "thermal_pressure_at_300_K_MPa_per_K": 3.3, "zero_point_swelling_percent_of_volume": 0.82, "volume_at_300_K_Å3_per_atom": 12.28, "density_at_300_K_g_per_cm3": 4.98, "static_bulk_modulus_GPa": 167, "bulk_modulus_at_0_K_GPa": 163, "bulk_modulus_at_300_K_GPa": 161, "heat_capacity_at_constant_pressure_at_300_K_J_per_K_mol_atoms": 18.5, "specific_heat_at_300_K_J_per_g_K": 0.502, "electrons_part_of_heat_capacity_J_per_K_mol_atoms": 0.2, "calculated_wavevectors": [{"at": "q = (0, 0, 1/4)", "percent_of_zone": 6.2, "modes_as_cm-1_and_gruneisen_parameter": [[115, 1.2], [115, 1.2], [157, 1.4], [331, 1.25], [331, 1.25], [395, 1.71], [567, 0.94], [627, 1.65], [627, 1.65]]}, {"at": "q = (1/4, 0, 1/4)", "percent_of_zone": 37.5, "modes_as_cm-1_and_gruneisen_parameter": [[143, 1.1], [158, 1.1], [200, 1.28], [397, 1.36], [412, 1.48], [434, 1.71], [542, 0.99], [583, 1.72], [651, 1.28]]}, {"at": "q = (1/2, 0, 1/4)", "percent_of_zone": 18.8, "modes_as_cm-1_and_gruneisen_parameter": [[160, 1.8], [181, 0.96], [229, 0.88], [464, 1.08], [478, 0.76], [485, 2.63], [503, 1.9], [522, 1.24], [668, 0.93]]}, {"at": "q = (1/4, 1/4, 1/4)", "percent_of_zone": 37.5, "modes_as_cm-1_and_gruneisen_parameter": [[165, 1.8], [178, 1.03], [212, 0.81], [455, 1.15], [486, 1.63], [490, 2.25], [522, 1.01], [538, 1.6], [640, 0.91]]}]}, "measured": ["The measured linear thermal expansion is (8.5 ± 0.9) × 10⁻⁶/K, along c, from 300 to 900 K (quoted by Novikov et al., 2007). Expansion usually quickens as a crystal warms, so a value that takes in higher temperatures tends to lie above the one at 300 K.", "The measured linear thermal expansion is (9.4 ± 1) × 10⁻⁶/K, in the basal plane, from 300 to 900 K (quoted by Novikov et al., 2007). Expansion usually quickens as a crystal warms, so a value that takes in higher temperatures tends to lie above the one at 300 K.", "Measured: density 5.07 g/cm³ (AlB2 type, calculated from lattice constants, X-ray density).", "Measured: density 5.07 g/cm³ (AlB2 type, X-ray density).", "Measured: linear thermal expansion coefficient 9.4 10⁻⁶/K (along a, 300 to 900 K).", "Measured: linear thermal expansion coefficient 8.5 10⁻⁶/K (along c, 300 to 900 K).", "Measured: linear thermal expansion coefficient 8.5 10⁻⁶/K (AlB2 type, along c, 293 to 873 K).", "Measured: volume 11.98 Å³/atom (diffraction).", "Measured: volume 12.12 Å³/atom (diffraction)."], "ground_state": {"method": "r²SCAN", "program": "dft", "energy_above_hull_meV_per_atom": 0, "magnetic_order": "none"}, "notes_on_the_results": {"notes": ["The wavevectors were chosen by the learned potentials PET-OMAD and PET-MAD, which give 6.0 and 6.1 × 10⁻⁶/K for the mean coefficient, on structures that the potentials relaxed and DFT didn't. In our tests such a set typically missed a denser one's mean coefficient by 1%, and one time in ten by 4%, and an axis by three times as much.", "No mode at these wavevectors has a negative Grüneisen parameter.", "In DFT the crystal has no imaginary mode at the wavevectors that were calculated for these numbers, near the volume that zero-point motion gives it. The electrons are smeared by 0.25 eV, which can hide an instability that comes from states near the Fermi level. The crystal is stable throughout the zone in the learned potentials PET-OMAD, PET-MAD and PET-OMat, on structures that the potentials relaxed and DFT didn't.", "A separate calculation of its harmonic spectrum, by frozen waves, found no imaginary mode at its own wavevectors."]}, "run_times": {"this_property": ["The learned potential PET-OMAD, relaxation, and quasi-harmonic phonons in supercells (3-atom unit cell): 50 s on 4 vCPUs (AMD EPYC).", "The learned potential PET-MAD, relaxation, and quasi-harmonic phonons in supercells (3-atom unit cell): 73 s on 4 vCPUs (AMD EPYC).", "The learned potential PET-OMat, relaxation, and quasi-harmonic phonons in supercells (3-atom unit cell): 50 s on 4 vCPUs (AMD EPYC).", "r²SCAN single point, 10 runs (3 atoms, 4,335 k-points): 7 to 8 s each on 4 vCPUs (AMD EPYC), summing to 75 s.", "r²SCAN single point, 36 runs (12 atoms): from 7 s (200 k-points) to 13 s (210 k-points) on 16 vCPUs (AMD EPYC), summing to 5.7 min.", "Together these used 1.8 vCPU-hours."]}}